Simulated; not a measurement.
{"formula": "SrTmCuSe3", "space_group": "Cmcm", "property": "relaxed structure and formation energy", "method": {"name": "r²SCAN", "program": "our DFT code", "known_error": "On compounds of trivalent lanthanides with 4f in the core in our tests, it missed measured volumes by 1.5% and five formation enthalpies by 0.1 eV per atom on average. Its competing phases and elements may have used any of our builds. Put on one zero, their energies agreed within 0.13 meV per atom in nine of ten, but about one magnetic run in fifty ended in another state."}, "notes": ["A learned potential took the relaxation's first steps, and DFT finished it. No distortion of lower symmetry was looked for, except any that an order of spins or orbitals brings, so the crystal may be unstable against one.", "The hull is built from a list of measured and predicted phases of these elements, in the same method. Most of those were relaxed by a learned potential and then loosely by DFT, which in a few left the potential's cell as it was.", "A label such as Se1 counts that element's sites, in the structure's order.", "Tm is calculated as trivalent, with its 4f electrons held in the core, so their moment and levels are left out. Its PAW file is pslibrary's, regenerated with an added f projector that was set by agreement with VASP.", "Holding 4f in the core leaves false steps in formation energy from one lanthanide to the next. The energy above the hull mostly cancels these steps. A frozen 4f shell overstates the lanthanides' contraction. In our r²SCAN tests against measured cells, insulators' volumes were typically 2% too large with Pr or Nd and 1 to 2% too small with Dy to Tm, against 0.5% too large with Y, La or Lu. Tm's empty 4f level may really lie below the conduction band, and narrow the gap.", "r²SCAN puts Cu's and Ag's filled d levels too high, so such a compound's gap is typically 0.6 to 1.1 eV too narrow, and can close."], "values": {"formation_energy_eV_per_atom": -1.794, "energy_above_hull_meV_per_atom": 0, "band_gap_eV": 1.37, "gap_is_direct": false, "least_direct_gap_eV": 1.58, "density_g_per_cm3": 6.44, "volume_Å3_per_atom": 23.94, "magnetic_order_without_4f_moments": "none", "dimensions_of_bonding": 3, "is_polar": false, "nearest_neighbours_Å": {"Cu–Se": 2.44, "Tm–Se": 2.82, "Sr–Se": 3.11}, "neighbours": {"Sr": "8 Se (2 at 3.11, 4 at 3.19 and 2 at 3.64 Å) and 2 Cu at 3.61 Å", "Tm": "6 Se (2 at 2.82 and 4 at 2.83 Å) [TmSe₆ octahedron]", "Cu": "4 Se (2 at 2.44 and 2 at 2.48 Å) [CuSe₄ tetrahedron]", "Se1": "2 Cu at 2.48 Å (110° apart), 2 Tm at 2.82 Å and 2 Sr at 3.11 Å", "Se2": "1 Cu at 2.44 Å, 2 Tm at 2.83 Å and 3 Sr (2 at 3.19 and 1 at 3.64 Å)"}, "shortest_distances_of_other_pairs_Å": {"Tm–Cu": 3.33}, "lowest_mixture_of_other_formulas": [{"formula": "SrTm2Se4", "space_group": "Pnma", "share_of_atoms": 0.583, "formation_energy_eV_per_atom": -2.267, "structure_is_by_analogy": true}, {"formula": "Cu3Se2", "space_group": "P-42_1m", "share_of_atoms": 0.208, "formation_energy_eV_per_atom": -0.191, "structure_is_from": "the Materials Project"}, {"formula": "SrSe", "space_group": "Fm-3m", "share_of_atoms": 0.167, "formation_energy_eV_per_atom": -2.376, "structure_is_from": "the Materials Project"}, {"formula": "Cu", "share_of_atoms": 0.042}], "energy_above_that_mixture_meV_per_atom": -36}, "measured": ["Measured: smallest direct gap 2.33 eV (powder, optical absorption)."], "structure": {"cell": {"a": 4.055, "b": 13.528, "c": 10.473}, "sites": [["Sr", "4c", 0, 0.2486, 0.25], ["Tm", "4a", 0, 0, 0], ["Cu", "4c", 0, 0.5282, 0.25], ["Se", "4c", 0, 0.9228, 0.25], ["Se", "8f", 0, 0.363, 0.5644]], "relaxed_in": "r²SCAN", "before_relaxation": {"source": "a calculated one from the Alexandria database", "space_group": "Cmcm", "cell": {"a": 4.075, "b": 13.613, "c": 10.532}, "sites": [["Sr", "4c", 0, 0.2475, 0.25], ["Tm", "4a", 0, 0, 0], ["Cu", "4c", 0, 0.528, 0.25], ["Se", "4c", 0, 0.9216, 0.25], ["Se", "8f", 0, 0.3625, 0.564]]}}, "notes_on_the_results": {"notes": ["Through its 8 Se, Sr shares faces with 2 Sr, edges with 4 Sr, 6 Tm and 3 Cu, and corners with 4 Tm and 4 Cu. Through its 6 Se, Tm shares edges with 6 Sr, 2 Tm and 4 Cu, and corners with 4 Sr and 2 Tm (Tm–Se–Tm 137°). Through its 4 Se, Cu shares edges with 3 Sr and 4 Tm, and corners with 4 Sr and 2 Cu (Cu–Se–Cu 110°).", "The formation energy is relative to fcc Sr (ferromagnetic in r²SCAN, unlike the real metal; the moments lower that metal by about 8 meV per Sr atom), hcp Tm (taken without spin, though weak 5d moments would lower that metal by about 25 meV per atom in r²SCAN with 4f frozen), fcc Cu and trigonal Se.", "Another structure of this formula, one built by analogy with a form of SrGdCuSe₃, in space group Pnma, is level with the crystal, and has nearly the same volume.", "The relaxed crystal is itself among the listed phases, one built by analogy with a form of SrLuCuSe₃.", "No moments survive from a start with parallel spins.", "The band gap is indirect, from Γ to the zone-boundary point k = (0, 1, 0). The least direct gap lies at the zone-boundary point k = (0, 1, 0). Here k is in the reciprocal axes of the conventional cell."]}, "run_times": {"relaxation_and_ground_state": ["The learned potential PET-OMat, first guess at the structure, which DFT may not use (12 atoms): 10 s on 4 vCPUs (AMD EPYC).", "Our DFT code, r²SCAN single point, 2 runs (12 atoms): 27 s (144 k-points) and 30 s (48 k-points, spin-polarised) on 4 vCPUs (Intel Xeon).", "Our DFT code, r²SCAN relaxation (12 atoms, 48 k-points, 5 steps): 28 s on 4 vCPUs (Intel Xeon).", "Our DFT code, r²SCAN single point with band energies (12 atoms, 48 k-points, bands at 66 k-points): 10 s on 16 vCPUs (Intel Xeon).", "Our DFT code, r²SCAN single point with band energies (12 atoms, 48 k-points, bands at 24 k-points): 26 s on 4 vCPUs (Intel Xeon).", "Together these used 11 vCPU-minutes."]}}